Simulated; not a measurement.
{"formula": "ZnSnN2", "space_group": "Pna2_1", "property": "Bader charges", "method": {"name": "r²SCAN, with Bader's analysis of the density", "program": "our DFT code", "known_error": "In our tests on over 100 crystals, our DFT code's and VASP's mean charges of an element differed by 0.01 e in the median, and by about 0.3 e at most, in perchlorates, where our DFT code's match a calculation with all the electrons."}, "notes": ["A Bader charge is not an oxidation state: in a salt it's usually smaller, and in an alloy it also counts how the atoms share the space.", "Our own script averages the atoms' charges, and gives any maximum of the density on a bond between two like atoms of a non-metal or metalloid to those atoms.", "The values leave out spin–orbit coupling."], "structure": {"cell": {"a": 5.847, "b": 6.733, "c": 5.474}, "sites": [["Zn", "4a", 0.0827, 0.125, 0], ["Sn", "4a", 0.088, 0.6249, 0.0004], ["N", "4a", 0.08, 0.1243, 0.3749], ["N", "4a", 0.0825, 0.6256, 0.3795]], "relaxed_in": "r²SCAN", "starting_structure": "a calculated one from the Materials Project"}, "values": {"mean_charges_e": {"Zn": 1.12, "Sn": 2.01, "N": -1.57}, "mean_basin_volumes_Å3": {"Zn": 11.1, "Sn": 13.9, "N": 14.5}}, "ground_state": {"method": "r²SCAN", "program": "our DFT code", "energy_above_hull_meV_per_atom": 0, "magnetic_order": "none"}, "notes_on_the_results": {"notes": ["The remaining notes are on the crystal's structure and ground state.", "At its size, the gap in r²SCAN is typically 20 to 40% too narrow, by our tests, and can be under half the real one."]}, "run_times": {"this_property": ["Our DFT code, r²SCAN single point with Bader charges (16 atoms, 200 k-points): 40 s on 4 vCPUs (AMD EPYC)."]}}